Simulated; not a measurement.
{"formula": "Sr2SnSe2S2", "space_group": "P2_1/m", "property": "electric field gradients and quadrupole couplings", "method": {"name": "r²SCAN+rVV10", "program": "dft", "known_error": "In our tests on 74 crystals, 83 quadrupole couplings of various elements lay typically 10% from the measured ones, and within 25% four times in five, though small ones can be far off."}, "notes": ["The gradients are for atoms at rest. Vzz is the tensor's principal value of largest size. A coupling is the size of eQVzz/h, for the isotope's tabulated quadrupole moment Q (Stone, IAEA, INDC(NDS)-0833, 2021). A site's number counts its element's sites in the structure's order.", "Spin–orbit coupling is left out, which can move the gradients at and beside Sn. In our tests it moved some heavy elements' by next to nothing, and Bi's in Bi₂Se₃ by over half.", "The remaining notes are on the crystal's structure and ground state.", "The gap in r²SCAN+rVV10 is typically 20 to 30% too narrow, by our tests."], "caution": "Some of these results are doubtful; see the notes after them.", "values": {"sites": {"Sr1": {"Vzz_1e21_V_per_m2": -3.85, "asymmetry": 0.45, "isotope": "87Sr", "quadrupole_coupling_size_MHz": 28.4, "highest_NQR_line_MHz": 4.65}, "Sr2": {"Vzz_1e21_V_per_m2": -3.21, "asymmetry": 0.33, "isotope": "87Sr", "quadrupole_coupling_size_MHz": 23.7, "highest_NQR_line_MHz": 3.91}, "Sn": {"Vzz_1e21_V_per_m2": 3.14, "asymmetry": 0.91}, "Se1": {"Vzz_1e21_V_per_m2": 32.5, "asymmetry": 0.01}, "Se2": {"Vzz_1e21_V_per_m2": 32.1, "asymmetry": 0.01}, "S": {"Vzz_1e21_V_per_m2": 11.4, "asymmetry": 0.14, "Vzz_axis": "towards a neighbouring Sn", "isotope": "33S", "quadrupole_coupling_size_MHz": 19.2, "highest_NQR_line_MHz": 9.62}}}, "structure": {"cell": {"a": 7.109, "b": 6.882, "c": 8.317, "beta": 107.14}, "sites": [["Sr", "2e", 0.2206, 0.25, 0.0589], ["Sr", "2e", 0.2201, 0.25, 0.5516], ["Sn", "2e", 0.7567, 0.25, 0.1888], ["Se", "2e", 0.5773, 0.25, 0.4035], ["Se", "2e", 0.5699, 0.25, 0.8848], ["S", "4f", 0.005, 0.4923, 0.7508]], "relaxed_in": "r²SCAN+rVV10", "starting_structure": "a guess, made by putting other elements into a known structure and scaling its cell"}, "ground_state": {"method": "r²SCAN+rVV10", "program": "dft", "energy_above_hull_meV_per_atom": 40, "magnetic_order": "none"}, "notes_on_the_results": {"notes": ["Among the atoms of S, Vzz lies along 2 different directions.", "By Löwdin's projections, S's p orbital along the axis of Vzz holds 1.36 electrons, and the two across it 1.68 each on average. These counts move charge from anions to cations, so they compare only between sites with like neighbours, and to about 0.03 electron. In our tests such counts followed large changes of a gradient, but not always those of about 10%.", "Where the asymmetry is near 1, Vzz's sign and axis say little.", "The remaining notes are on the crystal's structure and ground state.", "The crystal's relaxation moved far from the starting structure."]}, "run_times": {"this_property": ["r²SCAN+rVV10 single point with electric field gradients (14 atoms, 96 k-points): 13 s on 16 vCPUs (AMD EPYC).", "r²SCAN+rVV10 single point (14 atoms, 96 k-points): 15 s on 16 vCPUs (AMD EPYC).", "Together these used 7.5 vCPU-minutes."]}}